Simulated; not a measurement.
{"formula": "RaPb3Br8", "space_group": "Pm-3m", "property": "electric field gradients and quadrupole couplings", "method": {"name": "r²SCAN+rVV10", "program": "dft", "known_error": "In our tests on 74 crystals, 83 quadrupole couplings of various elements lay typically 10% from the measured ones, and within 25% four times in five, though small ones can be far off."}, "notes": ["The gradients are for atoms at rest. Vzz is the tensor's principal value of largest size. A coupling is the size of eQVzz/h, for the isotope's tabulated quadrupole moment Q (Stone, IAEA, INDC(NDS)-0833, 2021).", "Spin–orbit coupling is left out, which can move the gradients at and beside Pb. In our tests it moved some heavy elements' by next to nothing, and Bi's in Bi₂Se₃ by over half.", "We haven't compared a gradient at Pb with measurement, so the known error doesn't cover it.", "The remaining notes are on the crystal's structure and ground state.", "Nearly all the compounds of Ra from which the hull is built are copies of like elements' compounds, so a missing competing phase is likelier than usual.", "Without spin–orbit coupling, the gap in r²SCAN+rVV10 of a halide of Tl or Pb is typically about 10% too narrow.", "With spin–orbit coupling a gap in r²SCAN+rVV10 is usually too narrow, so it needn't be nearer the real one than the gap without."], "caution": "The crystal's structure or ground state is in some doubt; see the notes after the results.", "values": {"sites": {"Ra": {"Vzz_1e21_V_per_m2": 0.0}, "Pb": {"Vzz_1e21_V_per_m2": -1.51, "asymmetry": 0.0}, "Br": {"Vzz_1e21_V_per_m2": -8.85, "asymmetry": 0.0, "Vzz_axis": "along ⟨111⟩ (towards a neighbouring Ra)", "isotope": "79Br", "quadrupole_coupling_size_MHz": 66.0, "highest_NQR_line_MHz": 33.0}}}, "structure": {"cell": {"a": 7.449}, "sites": [["Ra", "1a", 0, 0, 0], ["Pb", "3c", 0, 0.5, 0.5], ["Br", "8g", 0.2579, 0.2579, 0.2579]], "relaxed_in": "r²SCAN+rVV10", "starting_structure": "a guess, made by putting other elements into another crystal's structure, with its cell estimated from like compounds, by learned potentials and a fit to DFT's volumes"}, "ground_state": {"method": "r²SCAN+rVV10", "program": "dft", "energy_above_hull_meV_per_atom": 55, "magnetic_order": "none"}, "notes_on_the_results": {"notes": ["Among the atoms of Br, Vzz lies along 4 different directions.", "By Löwdin's projections, Br's p orbital along the axis of Vzz holds 1.85 electrons, and the two across it 1.78 each on average. These counts move charge from anions to cations, so they compare only between sites with like neighbours, and to about 0.03 electron. In our tests an imbalance of under 0.2 electron followed the gradient poorly.", "The remaining notes are on the crystal's structure and ground state.", "The crystal's relaxation began in space group R-3m with 12 atoms in the primitive cell, and ended within 0.03 Å of the higher symmetry of space group Pm-3m.", "The crystal's strongest bonds, judged by their lengths, formed layers before its relaxation, and now form a three-dimensional network."]}, "run_times": {"this_property": ["r²SCAN+rVV10 single point with electric field gradients (12 atoms, 108 k-points): 35 s on 4 vCPUs (Intel Xeon).", "r²SCAN+rVV10 single point (12 atoms, 108 k-points): 43 s on 4 vCPUs (Intel Xeon).", "Together these used 5.2 vCPU-minutes."]}}